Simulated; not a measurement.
{"formula": "ThSe", "space_group": "Fm-3m", "property": "relaxed structure and formation energy", "method": {"name": "r²SCAN+rVV10", "program": "our DFT code", "known_error": "On compounds with a large volume per atom in our tests, it missed measured formation enthalpies by 0.06 eV per atom and volumes by 1.7% on average. Its competing phases and elements may have used any of our builds. Put on one zero, their energies agreed within 0.13 meV per atom in nine of ten, but about one magnetic run in fifty ended in another state."}, "notes": ["A learned potential took the relaxation's first steps, and DFT finished it. No distortion of lower symmetry was looked for, except any that an order of spins or orbitals brings, so the crystal may be unstable against one.", "The values with spin–orbit coupling rest on a further run, with no atom moved. All the others leave it out. In our tests on ThN and ThTe, the coupling raised the formation energy by 0.01 eV per atom in our DFT code, but by 0.06 and 0.03 in VASP.", "The hull is built from a list of measured and predicted phases of these elements, in the same method. Most of those were relaxed by a learned potential and then loosely by DFT, which in a few left the potential's cell as it was.", "In our tests the cohesive energies of Th to Cm missed by up to 1 eV per atom.", "The states at the Fermi level are averaged over about 0.1 eV.", "The formation energy is relative to fcc Th and trigonal Se.", "A real form can lie above another if it is made at high pressure or temperature. DFT can also misrank two forms, as r²SCAN puts rutile above anatase, and hcp Co above bcc.", "Thorium has no stable isotope, so this crystal is radioactive."], "structure": {"cell": {"a": 5.922}, "sites": [["Th", "4a", 0, 0, 0], ["Se", "4b", 0.5, 0.5, 0.5]], "relaxed_in": "r²SCAN+rVV10", "before_relaxation": {"source": "a measured one from the Crystallography Open Database", "space_group": "Fm-3m", "cell": {"a": 5.863}, "sites": [["Th", "4a", 0, 0, 0], ["Se", "4b", 0.5, 0.5, 0.5]]}}, "values": {"formation_energy_eV_per_atom": -1.741, "energy_above_hull_meV_per_atom": 7, "cohesive_energy_eV_per_atom": 6.27, "band_gap_eV": 0.0, "states_at_fermi_level_per_eV_per_atom": 0.71, "unenhanced_sommerfeld_coefficient_mJ_per_K2_per_mol_of_atoms": 1.66, "density_g_per_cm3": 9.95, "volume_Å3_per_atom": 25.96, "magnetic_order": "none", "formation_energy_with_spin_orbit_eV_per_atom": -1.726, "band_gap_with_spin_orbit_eV": 0.0, "states_at_fermi_level_with_spin_orbit_per_eV_per_atom": 0.7, "dimensions_of_bonding": 3, "is_polar": false, "nearest_neighbours_Å": {"Th–Se": 2.96}, "neighbours": {"Th": "6 Se at 2.96 Å [ThSe₆ octahedron]", "Se": "6 Th at 2.96 Å"}, "lowest_mixture_of_other_formulas": [{"formula": "Th5Se6", "space_group": "C2/m", "share_of_atoms": 0.917, "formation_energy_eV_per_atom": -1.826, "structure_is_from": "Alexandria"}, {"formula": "Th", "share_of_atoms": 0.083}], "energy_above_that_mixture_meV_per_atom": -68}, "measured": ["Measured at an unlisted temperature: a = 5.863 Å (Journal of the Chemical Society, page 2555, 1952; COD 1536157). The relaxed volume is 3.0% larger.", "The measured bulk modulus is 125 GPa, by compression (quoted by Kanchana et al., Acta Crystallographica Section B: Structural Science, Crystal Engineering and Materials, 2014).", "Measured: band gap 0 eV (a metal, no gap).", "Measured: density 10.16 g/cm³ (NaCl type, X-ray density, X-ray diffraction).", "Measured: density 10.2 g/cm³ (NaCl type, X-ray density, X-ray diffraction).", "Measured: density 10.18 g/cm³ (NaCl type, X-ray density, X-ray diffraction).", "Measured: volume 25.19 Å³/atom (diffraction).", "Measured: volume 25.35 Å³/atom (diffraction)."], "notes_on_the_results": {"notes": ["Through its 6 Se, Th shares edges with 12 Th, and corners with 6 Th (Th–Se–Th 180°).", "The crystal lies 7 meV per atom above another structure of this formula, one from our own calculations in space group P4/nmm. That structure has a formation energy of −1.748 eV per atom and 26.0 Å³ per atom, and is listed with 4 atoms in its primitive cell. On its own mesh of k-points, that structure's gap is zero in r²SCAN+rVV10.", "The relaxed crystal is itself among the listed phases, one from the Materials Project, and the Materials Project or the COD lists a sample in its space group.", "No lower state came from starting with parallel or opposed spins. The first, coarse run had moments, which died in the relaxation."]}, "run_times": {"relaxation_and_ground_state": ["Our DFT code, r²SCAN+rVV10 single point, 7 runs: from 5 s (2 atoms, 1,024 k-points, light settings) to 9 s (4 atoms, 512 k-points, spin-polarised, light settings) on 4 vCPUs (AMD EPYC), summing to 49 s.", "Our DFT code, r²SCAN+rVV10 relaxation, 3 runs (2 atoms): from 11 s to 12 s (both of those: 12×12×12 k-mesh, spin-polarised, 4 steps) on 4 vCPUs (AMD EPYC), summing to 34 s.", "Our DFT code, r²SCAN+rVV10 single point with band energies (2 atoms, 1,024 k-points, bands at 145 k-points): 5 s on 4 vCPUs (AMD EPYC).", "Our DFT code, r²SCAN+rVV10 single point with density of states (2 atoms, 14×14×14 k-mesh): 7 s on 4 vCPUs (AMD EPYC).", "Our DFT code, r²SCAN+rVV10+SOC single point with density of states (2 atoms, 14×14×14 k-mesh): 4 s on 16 vCPUs (AMD EPYC).", "Together these used 7.4 vCPU-minutes."]}}